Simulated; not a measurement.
{"formula": "ScCo2P2", "space_group": "P4/nmm", "property": "Bader charges", "method": {"name": "r²SCAN, with Bader's analysis of the density", "program": "our DFT code", "known_error": "In our tests on over 100 crystals, our DFT code's and VASP's mean charges of an element differed by 0.01 e in the median, and by about 0.3 e at most, in perchlorates, where our DFT code's match a calculation with all the electrons."}, "notes": ["Sites are numbered by element in the order of the structure's list, and are given only where an element's atoms differ by 0.05 e or more.", "A Bader charge is not an oxidation state: in a salt it's usually smaller, and in an alloy it also counts how the atoms share the space.", "Our own script averages the atoms' charges, and gives any maximum of the density on a bond between two like atoms of a non-metal or metalloid to those atoms.", "Electrons between the atoms, as in an electride, count as an atom's unless the density has a maximum there.", "The remaining notes are on the crystal's structure and ground state.", "r²SCAN puts the magnetic metals Cr, Fe and Co too low in energy beside many of their compounds, so one that has been made can seem unstable, most of all where that element is among its competing phases.", "r²SCAN can give a metal moments that are too large, or that the real one lacks, and can choose the wrong order."], "caution": "The crystal's structure or ground state is in some doubt; see the notes after the results.", "values": {"mean_charges_e": {"Sc": 1.64, "Co": -0.16, "P": -0.66}, "charges_of_unlike_sites_e": {"Co1": -0.03, "Co2": -0.28, "P1": -0.46, "P2": -0.86}, "mean_basin_volumes_Å3": {"Sc": 10.4, "Co": 11.5, "P": 15.2}}, "structure": {"origin_choice": 2, "cell": {"a": 3.8, "c": 8.838}, "sites": [["Sc", "2c", 0.25, 0.25, 0.2559], ["Co", "2a", 0.75, 0.25, 0], ["Co", "2c", 0.25, 0.25, 0.6178], ["P", "2b", 0.75, 0.25, 0.5], ["P", "2c", 0.25, 0.25, 0.8643]], "relaxed_in": "r²SCAN", "starting_structure": "a calculated one from the Alexandria database"}, "ground_state": {"method": "r²SCAN", "program": "our DFT code", "energy_above_hull_meV_per_atom": 71, "magnetic_order": "ferromagnetic", "kind_of_order_is_decided_in_this_method": false}, "notes_on_the_results": {"notes": ["The remaining notes are on the crystal's structure and ground state.", "Another structure of this formula, one from OQMD in space group I4/mmm, lies 62 meV per atom below the crystal.", "The magnetic order is undecided, since the lowest states are too close to rank with confidence."]}, "run_times": {"this_property": ["Our DFT code, r²SCAN single point with Bader charges (10 atoms, 1,024 k-points, spin-polarised): 54 s on 16 vCPUs (Intel Xeon)."]}}